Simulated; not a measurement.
{"fragment": "MoCp(CO)2(NO)", "formula": "MoC7H5NO3", "covered_by": "NH*, 18 in the cell, or 10.8 a nm²", "abbreviations": {"Cp": "cyclopentadienyl, C5H5"}, "face": "Mo(321)", "about": "Part of a network of reactions for the thermal atomic layer deposition of Mo on itself. The slab was cut from the crystal at rev-vdW-DF2's lattice (a = 3.149 Å), and is 8.2 Å thick, with its lowest 45% of atoms held. It has narrow (110) terraces, between close-packed steps. In rev-vdW-DF2's tests of this slab with Cl, CO and an adatom, a finer k-mesh than the energies' moved an energy of adsorption by up to 0.02 eV (0.9%), a wider cell (where the site was the same) by 0.010 eV (0.5%), and more held layers by 0.007 eV (0.4%), where the percentages are of those energies' mean size.", "method": "Plane-wave PAW DFT in our DFT code. rev-vdW-DF2 made the structures and vibrations, from starts that learned potentials proposed, and r²SCAN+rVV10, optB88-vdW and RPBE are single points on those structures. optB88-vdW is close kin to rev-vdW-DF2, so their agreement shows little. RPBE has no dispersion, so it binds large fragments too weakly, to the slab and to each other. A star marks what is adsorbed. Energies are electronic, with no zero-point energy unless they say so. PET-MAD ran with D3 dispersion. The slab is Mo99, with its lowest 45 atoms held, in a cell of 1.67 nm² by 27.5 Å, with a dipole correction. Its k-mesh is 2×2 shifted for structures and 2×2 shifted for energies, which are extrapolated from a Gaussian smearing of 0.2 eV. Each energy had a search for lower electronic states. rev-vdW-DF2's also tested for a magnet, and the other methods have spin only where it found one. In a bond or a structure the slab's atoms are marked (s) and the layer's (l), and z is from the slab's highest atom under the layer alone. Atoms count as bonded within 1.22 times the sum of their covalent radii plus 0.1 Å, and hollows of different stacking aren't told apart. Wavenumbers are with the slab held still, so by the reduced mass the stretch of a bond to one of its atoms is too low, by up to about half where that atom is much the lighter. The layer is held still too, so the stretch of a heavy atom's bond to one of its light atoms can be several times too low. The layer's copies are spectators, and whatever the equation names is added to them. Every structure has that same count, which stay whole on the slab but are arranged anew, and its energy is taken against the layer alone, as its own search arranged it, which needn't be the lowest way. What is added can squeeze the spectators into the rest of a small cell, which can cost more than on a wide face at this coverage. Only a metal atom that is added, bare or in a complex, may bond to spectators, and not if one of its ligands is their like. Any other bond to one counts as another species, and so as another step. Whether such a layer would form, or last at a process's temperature, isn't tested here.", "the_layer_alone_in_rev-vdW-DF2": {"copies_by_their_bonds": {"N to 3 Mo": 18}}, "known_errors": ["Against 9 binding energies of H, O and small molecules on Ru, Rh and Ir, derived from measurements, the mean absolute error was 0.33 eV (29% of the mean size) in rev-vdW-DF2, 0.49 (43%) in r²SCAN+rVV10, 0.33 (29%) in optB88-vdW and 0.29 (25%) in RPBE. In rev-vdW-DF2, all of them were too strong. RPBE's error is mostly that of NH₃ and two alkanes, which it binds too weakly or not at all. In rev-vdW-DF2, 7 differences between them of over 0.2 eV (0.61 on average) were 25% off, and 100% had the right sign. So rev-vdW-DF2 missed our pass mark (0.2 eV and 25%, with differences under 50% off and 85% right in sign). Trends between faces are barely tested. No measured case had a halogen, a precursor or a large ligand, or was on Mo or a compound.", "In all 26 whole reactions that were checked against tabulated enthalpies (of metal halides, carbonyls and RuO₄), all four methods put the way from the gaseous precursor to the film too far uphill, by a mean 1.6 to 1.9 eV a molecule (47% to 57% of the mean size). Their spread doesn't show this error, and how it's shared among the steps is unknown.", "That check is of clean faces. Among spectators only two values were checked, water's binding among O on Ru and CO's barrier to burning among O on Rh (with 0.44 of a layer, against the measured 0.5), and the mean absolute error was 0.18 eV (20% of the mean size) in rev-vdW-DF2, 0.33 (37%) in r²SCAN+rVV10, 0.18 (21%) in optB88-vdW and 0.27 (30%) in RPBE. These are too few for a pass.", "A lower arrangement may exist. A fragment that is no step's reactant has seldom had such a start.", "Of 161 random states and tops on covered faces, a search twice as long from another seed found one lower by over 0.1 eV for 29 (18%), by 1.12 eV at most, and only a higher one for 25. It found one for 1 of the 2 that had none.", "In 14 random cases with no spin in the narrower cells, VASP's r²SCAN+rVV10 gave the saddles' heights over their two ends within 0.008 eV of this program's on average (1.0% of their mean size), and 0.04 eV at worst."], "search": "The learned potential PET-MAD relaxed 56 starts, and then 32 changes to the lowest. The starts brought the free molecule down onto the layer or into a hole in it, or took its poses from the clean face, so a lower form may lie behind a barrier. Some were set aside, as two spectators came within bonding distance (9 starts); it broke up (5 starts). Another learned potential relaxed the lowest again. DFT relaxed 5 of the proposed structures.", "reaction": "MoCp(CO)2(NO)(g) → MoCp(CO)2(NO)*", "its_energy_eV": {"covered": {"rev-vdW-DF2": -1.66, "r²SCAN+rVV10": -2.05, "optB88-vdW": -1.85, "RPBE": 0.05, "range": "2.10 eV, 150% of their mean size (0.39 eV without RPBE)", "signs": "differ, but only by RPBE's"}, "clean": {"rev-vdW-DF2": -6.31, "r²SCAN+rVV10": -7.08, "optB88-vdW": -6.07, "RPBE": -3.28}}, "rise_from_the_clean_face_eV": {"rev-vdW-DF2": 4.65, "r²SCAN+rVV10": 5.03, "optB88-vdW": 4.22, "RPBE": 3.33, "range": "1.70 eV, 39% of their mean size (0.81 eV without RPBE)", "signs": "agree"}, "entrance": "PET-MAD pressed the molecule through the layer onto the slab and lifted it off in several ways, and DFT relaxed only the highest point of the lowest one or two, with the height of its centre held and springs that keep its bonds from stretching far, which can raise it. A point whose layer then moved by over 0.8 Å is passed over, so the easiest way in may be lower. It lay 4.2 Å from the slab, and at -0.37 eV against the free molecule in rev-vdW-DF2. So no clear barrier over the gas was seen, but the potential may hide one further in.", "in_rev-vdW-DF2": {"bonded": "Mo to 1 Mo; O to 1 Mo (×2); N to 1 Mo", "bonded_on_the_clean_face": "Mo to 5 Mo; C to 3 Mo; O to 2 Mo (×3); C to 4 Mo; N to 3 Mo", "bonds_to_the_slab_Å": {"Mo1–Mo(s)": [3.16], "O15–Mo(s)": [2.26], "N16–Mo(s)": [2.05], "O17–Mo(s)": [2.16]}, "own_bonds_Å": {"Mo1–C2": 2.38, "Mo1–C4": 2.42, "C2–C4": 1.43, "Mo1–C6": 2.41, "C4–C6": 1.43, "Mo1–C8": 2.38, "C6–C8": 1.42, "Mo1–C10": 2.37, "C2–C10": 1.42, "C8–C10": 1.43, "Mo1–C12": 1.96, "C12–O13": 1.17, "Mo1–C14": 1.91, "C14–O15": 1.22, "Mo1–N16": 1.94, "N16–O17": 1.3}, "bader_charge_e": -1.24, "bader_charges_e": {"Mo1": 1.42, "C2": -0.12, "C4": -0.15, "C6": -0.12, "C8": -0.14, "C10": -0.15, "C12": 0.73, "O13": -1.16, "C14": 0.42, "O15": -1.19, "N16": -0.42, "O17": -0.61}, "work_function_eV": {"the_layer_alone": 2.89, "with_it": 3.38}, "wavenumbers_cm-1": "25 37 47 51 66 82 103 116 173 214 237 282 302 334 354 412 433 450 482 500 526 551 591 596 598 714 753 772 779 822 825 864 870 992 999 1044 1049 1106 1166 1244 1343 1350 1411 1418 1605 1854 3124 3134 3143 3148 3159", "to_the_nearest_spectators_Å": ["N16–N(l) 2.47", "O17–N(l) 2.69", "O15–N(l) 2.71"], "structure_Å": "Mo1 0.00 0.00 3.65; C2 0.11 -1.87 5.12; H3 -0.58 -2.70 5.02; C4 1.40 -1.77 4.51; H5 1.87 -2.53 3.90; C6 1.98 -0.53 4.92; H7 2.94 -0.14 4.60; C8 1.07 0.13 5.78; H9 1.22 1.09 6.26; C10 -0.10 -0.70 5.91; H11 -0.97 -0.48 6.51; C12 -1.03 1.67 3.69; O13 -1.65 2.66 3.68; C14 -1.46 -0.70 2.65; O15 -2.54 -1.17 2.31; N16 1.07 0.74 2.20; O17 2.13 1.48 2.20; Mo(s) 0.07 0.22 0.49; Mo(s) -2.30 -1.09 0.06; Mo(s) 2.49 1.62 0.07; N(l) 0.50 2.27 0.34; N(l) 3.40 -0.22 0.55; N(l) -4.27 -0.51 0.33"}, "notes": ["MoCp(CO)2(NO)* is bound differently on the clean face (Mo to 5 Mo; C to 3 Mo; O to 2 Mo (×3); C to 4 Mo; N to 3 Mo), so the two faces' values are of unlike states."], "doubts": ["Some of these results are doubtful; see the notes after them."], "notes_on_the_results": {"doubts": ["MoCp(CO)2(NO)*, with the layer, moves an atom of the slab by about 0.78 Å, so it doesn't simply lie on the face as that was cut.", "In rev-vdW-DF2 3 of 5 starts of MoCp(CO)2(NO)* didn't stay as they were. The lowest of those became MoCpCN(CO)* + 2 O*, 4.88 eV below the given state, which may be short-lived.", "On PET-MAD 6 of 56 starts of MoCp(CO)2(NO)* broke up, so it may split where it reaches the slab, as most of those starts put it in a ready hole in the layer. Its state is only the lowest that stayed whole.", "On PET-MAD 11 of 64 starts of MoCp(CO)2(NO)* on the clean face broke up, so it may split as it lands. Its state is only the lowest that stayed whole."]}, "run_times": ["a search for a fragment's layers with the learned potential PET-MAD (171 atoms): 4,834 s on 16 vCPUs (Intel Xeon).", "anneals by molecular dynamics, and relaxations with a learned potential, and not DFT (135 atoms): 93 s on one shared H100.", "relaxations with a learned potential, and not DFT, 2 runs (135 to 152 atoms): 2 to 4 s each on one shared H100.", "rev-vdW-DF2 relaxation of a slab in our DFT code, 9 runs (135 to 152 atoms): 174 to 1,546 s each on 16 vCPUs (AMD EPYC, Intel Xeon).", "rev-vdW-DF2 single point on a slab in our DFT code, with a search for lower electronic states, 7 runs (135 to 152 atoms): 61 to 1,802 s each on 16 vCPUs (AMD EPYC, Intel Xeon).", "a search for a fragment's poses with the learned potential PET-MAD (116 atoms): 891 s on 16 vCPUs (AMD EPYC).", "a search for a fragment's poses among spectators with the learned potential PET-MAD (152 atoms): 2,488 s on 16 vCPUs (AMD EPYC).", "r²SCAN+rVV10 single point on a slab in our DFT code, with a search for lower electronic states, 4 runs (135 to 152 atoms): 407 to 942 s each on 16 vCPUs (AMD EPYC, Intel Xeon).", "optB88-vdW single point on a slab in our DFT code, with a search for lower electronic states, 4 runs (135 to 152 atoms): 78 to 334 s each on 16 vCPUs (AMD EPYC, Intel Xeon).", "RPBE single point on a slab in our DFT code, with a search for lower electronic states, 4 runs (135 to 152 atoms): 78 to 174 s each on 16 vCPUs (Intel Xeon).", "rev-vdW-DF2 force constants of an adsorbate by finite differences in our DFT code, 3 runs (152 atoms): 1,248 to 4,018 s each on 16 vCPUs (AMD EPYC, Intel Xeon).", "rev-vdW-DF2 relaxation with a molecule's height held in our DFT code, with the learned potential PET-MAD choosing the steps (152 atoms): 1,014 s on 16 vCPUs (Intel Xeon)."]}